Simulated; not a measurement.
{"property": "core-level binding energies and their shifts (XPS)", "surface": "amorphous SiO₂ with 4.1 Si–CH₃ per nm²", "species": "Hthd (2,2,6,6-tetramethyl-3,5-heptanedione (enol)), after a reaction on the surface. It has become C12H23O2 (with CH3 from the slab, bonded to the surface's Si). Within the slab 1 Si–C bond opened.", "structure_from": "r²SCAN+rVV10 in our DFT code relaxed it, after a search with a learned potential. That search was for the whole adsorbate and met this product on the way, so other products may lie lower, and the barrier to it wasn't calculated. In that functional it lies at -1.21 eV from the clean slab and the free adsorbate.", "series": ["Core levels of the products of the adsorption of the β-diketones on amorphous SiO₂ with 4.1 Si–CH₃ per nm², changing the end groups", "Core levels of the products of the adsorption of Hthd on the metals, nitrides and oxides that meet in selective deposition, changing the surface", "Core levels of the products of the adsorption of Hthd on amorphous SiO₂, changing how the surface is ended"], "slab": "The slab was cut from a glass that the learned potential PET-MAD-S 1.6 quenched from the melt, and that r²SCAN+rVV10 relaxed to zero stress. Its lower part is held, and the cut bonds there are capped with H or OH. That potential chose which silanols to condense, and annealed the top, and r²SCAN+rVV10 then chose among several forms. CH₃ took the place of every silanol's OH, and one Si bears two. The cell holds 2 copies of that patch, and the counts and areas in its description are for one. Here its cell has 110 O, 58 Si, 68 H and 23 C in all, on 2.90 nm², which makes 0.34 of the added species per nm². This is one patch of 1.5 nm² of one glass, whose sites differ from each other and from other patches'. It has strained small rings, and hollows about 5 Å deep. Its CH₃ are crowded, so taking one off can also release strain.", "definition": "A binding energy is the energy that takes one electron out of that atom's core shell, with the other electrons relaxed and the nuclei held, as in the main line of an X-ray photoelectron spectrum (XPS). It counts from the clean face's vacuum level, with the substrate's own lines held where they are on the clean face, as spectra are aligned in practice. A measured spectrum counts from the sample's Fermi level, and so lies several eV lower, so it's the distances between the lines here, the substrate's included, that compare with one. A shift is this line less the other, so that a positive one is a higher binding energy. Its initial-state part is the change in the depth of the shell's Kohn–Sham level without a hole, and its final-state part is the rest, which is negative where the hole is better screened. Satellites, multiplets and vibrations are left out.", "method": "Plane-wave PAW DFT in VASP 6.6.1, in r²SCAN, HSE06 and PBEsol, all on that one structure, with a cutoff of 450 eV, real-space projectors, Gaussian smearing of 0.05 eV, the Γ point, and the Coulomb kernel cut off across the vacuum. The PAW files are O, Si_GW, H and C. Each energy is the difference of two self-consistent total energies, with and without the hole (ΔSCF). The hole is spherical and has no spin, and the rest of the core is frozen. The runs have no spin. The electron leaves the slab. Our own classical correction turns the thin slab, with a hole in every cell, into a thick solid with one hole. It treats the hole as a charge in a layered dielectric (after Komsa and Pasquarello, Phys. Rev. Lett. 110, 095505, 2013), whose permittivity is the slab's own answer to a field in r²SCAN. With a hole the bands' fillings are held, with few or no empty bands, so VASP's warnings of too few bands and of their order are expected. The energy is minimised until a step gains under 3 meV, or for at most 16 steps (twice, if those still gain over 30), in PBEsol from the ground state's orbitals, and then in each other functional from the last one's. That aims at the state which grows out of the ground state, though where the hole pulls an empty level down, electrons can drift into it. Charges are Bader's, from critic2, and count the hole's own. They're only a rough guide to a shift, since a hole makes its atom's basin swell, and the border between two atoms of one element moves easily. So a species' gain of Bader electrons overstates what the hole draws from the slab, most of all where its atom is bonded to the surface. A bond here is a distance within about 0.4 Å of the sum of two covalent radii.", "scale": "The calculation gives only differences, so each functional is made to match one measured line of each element, which no shift depends on: O 1s at 539.9 eV in H2O gas (as given by Ozaki et al., 2016); C 1s at 290.84 eV in CH4 gas (as given by Wang and Chong, 2025); Si 2p3/2 at 107.1 eV in SiH4 gas (our estimate from the 107.3 eV that Ozaki et al., 2016 give for Si 2p, which we take for the doublet's centre).", "known_errors": "Our lab check was on OH, water and small molecules on oxides, half of them on TiO₂. r²SCAN missed 14 measured shifts between two lines of one element in one sample by 0.30 eV on average, or 11% of their mean size (HSE06 by 0.31 eV and PBEsol by 0.29 eV), and by 1.1 at most, and had the right sign in 14 of the 14 of 0.2 eV or more. It missed 4 distances between lines of unlike elements by 0.34 eV on average, or 0.16% (HSE06 by 0.26 eV and PBEsol by 0.53 eV), and by 0.5 at most. That met our own marks. It had no case like this one, with such a species on this sort of substrate, so these values' errors may be larger. On the molecules by which we chose the PAW files, r²SCAN's shifts differed on average from those of all-electron PySCF, whose whole core relaxes, by 0.03 eV for O (2%; 8 molecules; 0.05 eV in the final-state part alone), 0.05 eV for C (1%; 10 molecules; 0.03 eV in the final-state part alone) and 0.18 eV for Si (7%; 6 molecules; 0.11 eV in the final-state part alone). In tests on a few insulators and semiconductors, a line moved by 0.03 eV on average and 0.16 at most with the holes twice as far apart, at the same coverage (21 holes, in PBEsol); by 0.03 eV on average and 0.10 at most with a thicker slab (9 holes, in PBEsol); by 0.01 eV on average and 0.08 at most with a finer k-mesh (15 holes, in PBEsol); by 0.03 eV on average and 0.13 at most with a cutoff of 600 eV and exact projectors (9 holes, in r²SCAN). Between our thin slabs of one compound, the distance of the substrate's own lines from each other varies by up to about 0.4 eV (0.7 in SrTiO₃). No shift of a surface species from a free molecule was checked against measurements, and such a one also has the error of the face's vacuum level. The lines are for this coverage, and include the field of the species in the other cells. In three PBEsol tests outside metals, a quarter of the coverage moved a line by 0.14 to 0.37 eV, or 14 to 27% of the species' change to the vacuum level. A line also depends on its structure: bonds 0.02 Å shorter moved one molecule's Hf 4f by 0.22 eV.", "substrate": {"about": "Its own lines are of a hole on one atom near the clean slab's middle, which is only 5 Å under its outermost atoms, moved by their initial-state shifts to the mean of that element's atoms there.", "binding_energy_eV": {"Si 2p3/2": {"r²SCAN": 108.09, "HSE06": 108.1, "PBEsol": 107.83}, "O 1s": {"r²SCAN": 537.34, "HSE06": 537.28, "PBEsol": 537.31}}, "standard_deviation_of_those_atoms'_levels_in_r²SCAN_eV": {"Si": 0.22, "O": 0.18}, "electronic_permittivity_in_the_slab's_middle_in_r²SCAN": 2.3, "change_of_the_vacuum_level_from_the_clean_face's_in_r²SCAN_eV": -0.01}, "lines": [{"line": "O 1s", "atom": "O1", "which_is": "O in C11H20O2, bonded to C, and to Si of the surface", "atoms_like_it_with_itself": 1, "bond_lengths_ang": {"C": [1.45], "surface Si": [1.61]}, "hydrogen_bonds": ["accepted from O, 1.75 Å from the H"], "height_over_the_clean_face's_outermost_heavy_atom_ang": -0.7, "binding_energy_eV": {"r²SCAN": 537.12, "HSE06": 537.09, "PBEsol": 537.21}, "shifts": [{"from": "the substrate's own line", "eV": {"r²SCAN": -0.22, "HSE06": -0.19, "PBEsol": -0.09}, "initial-state_part_in_r²SCAN_eV": 0.03, "final-state_part_in_r²SCAN_eV": -0.25}, {"from": "free Hthd's O bonded to C", "eV": {"HSE06": 0.16, "PBEsol": 0.13}, "initial-state_part_in_r²SCAN_eV": 0.52, "final-state_part_in_r²SCAN_eV": -0.37}], "in_r²SCAN": {"bader_charge_without_and_with_the_hole_e": [-1.42, -0.81], "species'_gain_of_bader_electrons_with_the_hole": 0.28, "correction_for_the_hole's_images_already_included_eV": 1.46}}, {"line": "C 1s", "atom": "C2", "which_is": "C in C11H20O2, bonded to O and 2 C, and to C of the surface", "atoms_like_it_with_itself": 1, "bond_lengths_ang": {"O": [1.45], "C": [1.51, 1.57], "surface C": [1.52]}, "height_over_the_clean_face's_outermost_heavy_atom_ang": 0.5, "binding_energy_eV": {"r²SCAN": 291.56, "HSE06": 291.68, "PBEsol": 291.6}, "shifts": [{"from": "free Hthd's C bonded to O and 2 C (the one at 292.31 eV in r²SCAN, 1.25, 1.43 and 1.53 Å from its heavy neighbours)", "eV": {"r²SCAN": -0.75, "HSE06": -0.86, "PBEsol": -0.71}, "initial-state_part_in_r²SCAN_eV": -0.12, "final-state_part_in_r²SCAN_eV": -0.63}], "in_r²SCAN": {"bader_charge_without_and_with_the_hole_e": [0.49, -0.51], "species'_gain_of_bader_electrons_with_the_hole": 0.58, "correction_for_the_hole's_images_already_included_eV": 1.51}}, {"line": "O 1s", "atom": "O3", "which_is": "O in C11H20O2, bonded to H and C", "atoms_like_it_with_itself": 1, "bond_lengths_ang": {"H": [0.97], "C": [1.36]}, "hydrogen_bonds": ["donated to O, 1.75 Å from the H"], "height_over_the_clean_face's_outermost_heavy_atom_ang": -1.0, "binding_energy_eV": {"r²SCAN": 537.32, "HSE06": 537.27, "PBEsol": 537.31}, "shifts": [{"from": "the substrate's own line", "eV": {"r²SCAN": -0.01, "HSE06": 0.0, "PBEsol": 0.0}, "initial-state_part_in_r²SCAN_eV": -0.03, "final-state_part_in_r²SCAN_eV": 0.02}, {"from": "free Hthd's O bonded to H and C", "eV": {"r²SCAN": -0.99, "HSE06": -1.0, "PBEsol": -1.04}, "initial-state_part_in_r²SCAN_eV": -0.45, "final-state_part_in_r²SCAN_eV": -0.54}], "in_r²SCAN": {"bader_charge_without_and_with_the_hole_e": [-1.27, -0.8], "correction_for_the_hole's_images_already_included_eV": 1.46}}, {"line": "C 1s", "atom": "C4", "which_is": "C in C11H20O2, bonded to 2 C and O", "atoms_like_it_with_itself": 1, "bond_lengths_ang": {"C": [1.34, 1.51], "O": [1.36]}, "height_over_the_clean_face's_outermost_heavy_atom_ang": -0.1, "binding_energy_eV": {"r²SCAN": 290.56, "HSE06": 290.65, "PBEsol": 290.58}, "shifts": [{"from": "free Hthd's C bonded to O and 2 C (the one at 292.21 eV in r²SCAN, 1.32, 1.37 and 1.51 Å from its heavy neighbours)", "eV": {"r²SCAN": -1.65, "HSE06": -1.72, "PBEsol": -1.65}, "initial-state_part_in_r²SCAN_eV": -1.0, "final-state_part_in_r²SCAN_eV": -0.65}], "in_r²SCAN": {"bader_charge_without_and_with_the_hole_e": [0.47, -0.61], "species'_gain_of_bader_electrons_with_the_hole": 0.17, "correction_for_the_hole's_images_already_included_eV": 1.49}}, {"line": "C 1s", "atom": "C5", "which_is": "C in C11H20O2, bonded to 3 H and C", "atoms_like_it_with_itself": 6, "bond_lengths_ang": {"H": [1.09, 1.09, 1.09], "C": [1.54]}, "height_over_the_clean_face's_outermost_heavy_atom_ang": 0.7, "binding_energy_eV": {"r²SCAN": 289.29, "HSE06": 289.3, "PBEsol": 289.27}, "shifts": [{"from": "free Hthd's C bonded to 3 H and C (the mean of 6 such atoms, at 290.37 eV in r²SCAN, which lie from 290.15 to 290.46)", "eV": {"r²SCAN": -1.08, "HSE06": -1.1, "PBEsol": -1.12}, "initial-state_part_in_r²SCAN_eV": -0.4, "final-state_part_in_r²SCAN_eV": -0.68}], "in_r²SCAN": {"bader_charge_without_and_with_the_hole_e": [-0.01, -1.09], "species'_gain_of_bader_electrons_with_the_hole": 0.09, "range_of_the_like_atoms'_initial-state_shifts_from_this_one_eV": [-0.34, 0.21], "correction_for_the_hole's_images_already_included_eV": 1.51}}, {"line": "C 1s", "atom": "C6", "which_is": "C in C11H20O2, bonded to 4 C", "atoms_like_it_with_itself": 2, "bond_lengths_ang": {"C": [1.51, 1.53, 1.53, 1.54]}, "height_over_the_clean_face's_outermost_heavy_atom_ang": 0.0, "binding_energy_eV": {"r²SCAN": 289.74, "HSE06": 289.8, "PBEsol": 289.82}, "shifts": [{"from": "free Hthd's C bonded to 4 C (the one at 290.98 eV in r²SCAN, 1.51, 1.53, 1.54 and 1.54 Å from its heavy neighbours)", "eV": {"HSE06": -1.27, "PBEsol": -1.27}, "initial-state_part_in_r²SCAN_eV": -0.6, "final-state_part_in_r²SCAN_eV": -0.64}], "in_r²SCAN": {"bader_charge_without_and_with_the_hole_e": [0.08, -1.01], "species'_gain_of_bader_electrons_with_the_hole": 0.11, "range_of_the_like_atoms'_initial-state_shifts_from_this_one_eV": [0.0, 0.23], "correction_for_the_hole's_images_already_included_eV": 1.49}}, {"line": "C 1s", "atom": "C7", "which_is": "C in C11H20O2, bonded to H and 2 C", "atoms_like_it_with_itself": 1, "bond_lengths_ang": {"H": [1.08], "C": [1.34, 1.51]}, "height_over_the_clean_face's_outermost_heavy_atom_ang": 0.5, "binding_energy_eV": {"r²SCAN": 288.46, "HSE06": 288.51, "PBEsol": 288.54}, "shifts": [{"from": "free Hthd's C bonded to H and 2 C", "eV": {"r²SCAN": -1.26, "HSE06": -1.23, "PBEsol": -1.29}, "initial-state_part_in_r²SCAN_eV": -0.48, "final-state_part_in_r²SCAN_eV": -0.78}], "in_r²SCAN": {"bader_charge_without_and_with_the_hole_e": [-0.02, -1.23], "species'_gain_of_bader_electrons_with_the_hole": 0.17, "correction_for_the_hole's_images_already_included_eV": 1.5}}, {"line": "Si 2p3/2", "atom": "Si8", "which_is": "surface Si bonded to 3 O, and to O of the species", "atoms_like_it_with_itself": 1, "bond_lengths_ang": {"O": [1.61, 1.62, 1.64], "species O": [1.61]}, "height_over_the_clean_face's_outermost_heavy_atom_ang": -2.0, "binding_energy_eV": {"r²SCAN": 107.97, "HSE06": 108.01, "PBEsol": 107.74}, "shifts": [{"from": "the substrate's own line", "eV": {"r²SCAN": -0.12, "HSE06": -0.1, "PBEsol": -0.1}, "initial-state_part_in_r²SCAN_eV": -0.02, "final-state_part_in_r²SCAN_eV": -0.1}], "in_r²SCAN": {"bader_charge_without_and_with_the_hole_e": [3.23, 3.49], "correction_for_the_hole's_images_already_included_eV": 1.4}}, {"line": "C 1s", "atom": "C9", "which_is": "surface C bonded to 3 H, and to C of the species", "atoms_like_it_with_itself": 1, "bond_lengths_ang": {"H": [1.09, 1.09, 1.09], "species C": [1.52]}, "height_over_the_clean_face's_outermost_heavy_atom_ang": 0.2, "binding_energy_eV": {"r²SCAN": 289.38, "HSE06": 289.4, "PBEsol": 289.36}, "in_r²SCAN": {"bader_charge_without_and_with_the_hole_e": [0.0, -1.08], "correction_for_the_hole's_images_already_included_eV": 1.49}}], "agreement_of_the_functionals": {"shifts_whose_sign_they_agree_on": 7, "shifts_whose_sign_they_disagree_on": 0, "other_shifts_within_0.1_eV_of_zero_in_one_or_more": 3, "their_mean_span": "0.06 eV, or 8% of the shifts' mean size"}, "clean_face's_top_atoms'_binding_energies_in_r²SCAN_eV": ["C bonded to 3 H and Si, 0.7 Å deep: 289.31", "Si bonded to 3 O and C, 1.6 Å deep: 107.43", "O bonded to 2 Si, 1.6 Å deep: 537.11", "Si bonded to 2 O and 2 C, 1.8 Å deep: 106.66", "Si bonded to 4 O, 2.1 Å deep: 108.08"], "structure": {"about": "In Å, with z along the outward normal. The atoms with lines are numbered, and the rest of the species and the slab's nearest atoms follow.", "cell_ang": [[16.904, 0.0, 0.0], [-0.008, 17.164, 0.0], [0.0, 0.0, 25.0]], "atoms": ["O1 0.00 0.00 0.00", "C2 0.05 -0.91 1.13", "O3 2.59 -0.06 -0.31", "C4 2.54 -1.12 0.54", "C5 4.85 -0.72 1.34", "C6 3.91 -1.76 0.69", "C7 1.43 -1.52 1.18", "Si8 -0.85 0.38 -1.31", "C9 -0.97 -2.02 0.91", "C 0.67 1.17 2.43", "C -0.25 -0.05 2.41", "C -1.71 0.41 2.42", "C 0.02 -0.87 3.68", "C 4.45 -2.12 -0.69", "C 3.85 -3.00 1.58", "H 1.71 0.89 2.33", "H 0.55 1.71 3.38", "H 0.42 1.86 1.62", "H -2.40 -0.42 2.59", "H -1.98 0.91 1.48", "H -1.86 1.13 3.23", "H 1.08 -1.13 3.77", "H -0.56 -1.80 3.70", "H -0.27 -0.29 4.55", "H 1.50 -2.39 1.80", "H 1.68 0.26 -0.41", "H 4.48 -1.24 -1.34", "H 5.47 -2.51 -0.60", "H 3.84 -2.89 -1.17", "H 4.85 -3.41 1.69", "H 3.48 -2.76 2.58", "H 3.21 -3.77 1.14", "H 5.84 -1.16 1.48", "H 4.47 -0.39 2.31", "H 4.96 0.15 0.69", "H -0.99 -2.70 1.76", "H -1.97 -1.64 0.75", "H -0.66 -2.60 0.04", "O 0.26 0.86 -2.38", "O -1.73 1.69 -0.98", "O -1.68 -0.90 -1.91", "H 1.19 3.10 0.00", "H 3.23 1.92 0.38", "H 6.88 -3.61 0.78", "H 6.44 -5.14 1.51", "H 4.64 2.58 1.21", "H -0.47 4.16 0.84", "H -1.97 3.49 1.49", "O 4.39 0.70 -3.09", "O 1.75 -3.73 -2.53", "O 4.81 -5.36 -0.79", "C 7.04 -4.68 0.72", "H 8.23 -2.04 -0.35", "H -4.58 0.59 0.38", "O 2.72 -1.38 -3.57", "H 1.92 2.86 -1.58", "O 2.32 -5.68 -0.82", "O 6.83 -4.51 -2.21", "C 3.73 2.84 0.67"]}, "run_times": ["the ground state of a slab in VASP, in PBEsol and then r²SCAN and then HSE06, with its answer to a field (259 atoms): 5,634 s on 16 vCPUs (Intel Xeon).", "a core hole of a slab in VASP, in PBEsol and then r²SCAN and then HSE06, 9 runs (259 atoms): 3,002 to 5,982 s each on 16 vCPUs (AMD EPYC, Intel Xeon)."]}